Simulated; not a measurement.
{"formula": "Ta6W5Ru", "space_group": "Immm", "property": "relaxed structure and formation energy", "method": {"name": "r²SCAN", "program": "dft", "known_error": "On alloys and other crystals with few anions or none in our tests, it missed measured formation enthalpies by 0.05 eV per atom and volumes by 1.5% on average. Its competing phases and elements may have used any of our builds. Put on one zero, their energies agreed within 0.13 meV per atom in nine of ten, but about one magnetic run in fifty ended in another state."}, "notes": ["A learned potential took the relaxation's first steps, and DFT finished it. No distortion of lower symmetry was looked for, except any that an order of spins or orbitals brings, so the crystal may be unstable against one.", "The values with spin–orbit coupling rest on a further run, with no atom moved. All the others leave it out.", "The hull is built from a list of measured and predicted phases of these elements, in the same method. Most of those were relaxed by a learned potential and then loosely by DFT, which in a few left the potential's cell as it was.", "In our tests the cohesive energies of 22 transition metals missed by 0.4 eV per atom on average, and a compound carries its elements' errors in proportion.", "The states at the Fermi level are averaged over about 0.1 eV.", "A label such as Ta1 counts that element's sites, in the structure's order.", "The formation energy is relative to bcc Ta, bcc W and hcp Ru.", "Our list of phases has no other structure of this formula, so none was compared."], "values": {"formation_energy_eV_per_atom": -0.192, "energy_above_hull_meV_per_atom": 2, "cohesive_energy_eV_per_atom": 8.01, "band_gap_eV": 0.0, "states_at_fermi_level_per_eV_per_atom": 0.48, "unenhanced_sommerfeld_coefficient_mJ_per_K2_per_mol_of_atoms": 1.13, "density_g_per_cm3": 17.55, "volume_Å3_per_atom": 16.6, "magnetic_order": "none", "formation_energy_with_spin_orbit_eV_per_atom": -0.192, "band_gap_with_spin_orbit_eV": 0.0, "states_at_fermi_level_with_spin_orbit_per_eV_per_atom": 0.44, "dimensions_of_bonding": 3, "is_polar": false, "nearest_neighbours_Å": {"Ta–Ru": 2.77, "Ta–W": 2.78}, "neighbours": {"Ta1": "6 W (4 at 2.78 and 2 at 2.79 Å), 2 Ru at 2.78 Å and 6 Ta (1 at 3.20, 4 at 3.21 and 1 at 3.22 Å)", "Ta2": "1 Ru at 2.77 Å, 7 W (3 at 2.78 and 4 at 2.79 Å) and 6 Ta (3 at 3.21, 1 at 3.22 and 2 at 3.23 Å)", "W1": "8 Ta (4 at 2.78 and 4 at 2.79 Å), 4 W at 3.21 Å and 2 Ru at 3.21 Å", "W2": "8 Ta (2 at 2.78 and 6 at 2.79 Å) and 6 W (4 at 3.21 and 2 at 3.22 Å)", "W3": "8 Ta (6 at 2.78 and 2 at 2.79 Å), 4 W (2 at 3.21 and 2 at 3.22 Å) and 2 Ru at 3.22 Å", "Ru": "8 Ta (4 at 2.77 and 4 at 2.78 Å) and 6 W (2 at 3.21 and 4 at 3.22 Å)"}, "lowest_mixture_of_other_formulas": [{"formula": "Ta3WRu", "space_group": "Cmcm", "share_of_atoms": 0.417, "formation_energy_eV_per_atom": -0.305, "structure_is_from": "Alexandria"}, {"formula": "Ta4W5", "space_group": "P-3m1", "share_of_atoms": 0.375, "formation_energy_eV_per_atom": -0.113, "structure_is_by_analogy": true}, {"formula": "Ta2W3", "space_group": "I4/mmm", "share_of_atoms": 0.208, "formation_energy_eV_per_atom": -0.117, "structure_is_from": "our own calculations"}], "energy_above_that_mixture_meV_per_atom": 2}, "structure": {"cell": {"a": 4.549, "b": 6.427, "c": 13.631}, "sites": [["Ta", "4g", 0, 0.2509, 0], ["Ta", "8l", 0, 0.2495, 0.334], ["W", "2b", 0, 0.5, 0.5], ["W", "4i", 0, 0, 0.1662], ["W", "4j", 0.5, 0, 0.3333], ["Ru", "2c", 0.5, 0.5, 0]], "relaxed_in": "r²SCAN", "before_relaxation": {"source": "a calculated one from the Alexandria database", "space_group": "Immm", "cell": {"a": 4.568, "b": 6.457, "c": 13.709}, "sites": [["Ta", "4g", 0, 0.2505, 0], ["Ta", "8l", 0, 0.2496, 0.3338], ["W", "2b", 0, 0.5, 0.5], ["W", "4i", 0, 0, 0.1662], ["W", "4j", 0.5, 0, 0.3334], ["Ru", "2c", 0.5, 0.5, 0]]}}, "notes_on_the_results": {"notes": ["The relaxed crystal is itself among the listed phases, one from Alexandria.", "No lower state came from starting with parallel spins."]}, "run_times": {"relaxation_and_ground_state": ["The learned potential PET-MAD, first guess at the structure, which DFT may not use (12 atoms): 13 s on 4 vCPUs (AMD EPYC).", "r²SCAN single point, 5 runs (12 atoms): from 10 s (160 k-points, light settings) to 23 s (160 k-points, spin-polarised, light settings) on 4 vCPUs, summing to 89 s.", "r²SCAN relaxation (12 atoms, 192 k-points, 6 steps): 24 s on 4 vCPUs (Intel Xeon 6975P-C).", "r²SCAN relaxation (12 atoms, 480 k-points, 4 steps): 3 s on one H100 GPU.", "r²SCAN single point with band energies (12 atoms, 240 k-points, bands at 193 k-points): 84 s on 4 vCPUs (Intel Xeon Platinum 8259CL).", "r²SCAN single point with density of states (12 atoms, 135 k-points, 1,080-point k-mesh for the density of states): 18 s on 4 vCPUs (AMD EPYC 9R45).", "r²SCAN+SOC single point with density of states (12 atoms, 135 k-points, 1,080-point k-mesh for the density of states): 49 s on 16 vCPUs (AMD EPYC).", "Together these used 28 vCPU-minutes and 3 s of an H100."]}}